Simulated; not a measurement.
{"material": "amorphous Ge₅₀Sn₁₅S₃₅", "nominal_atomic_percent": {"Ge": 50.0, "S": 35.0, "Sn": 15.0}, "how_its_cells_were_made": "A learned potential (a NEP) cooled 6 melts of about 100 atoms (starting temperature 1200 K) at 0.7 K/ps, under 0.3 GPa, and another, PET-MAD, annealed them. VASP, in r²SCAN+rVV10 without spin, then relaxed each glass's atoms and volume at 0 K. The melts were cooled under a load, which was chosen to bring six trial glasses near their measured densities. So fast a quench leaves more disorder than a real glass has, and the composition may really crystallise or unmix.", "cell": "Number 6 of 6. One cell's values scatter about the glass's.", "atoms_in_the_cell": {"Ge": 50, "S": 35, "Sn": 15}, "structure": {"method": "A learned potential's quench, last relaxed in r²SCAN+rVV10 by our DFT code.", "cubic_cell_side_angstrom": 13.352, "positions_angstrom": {"Ge": [[2.88, 3.34, 3.82], [6.26, 9.41, 2.72], [10.18, 0.83, 1.41], [12.34, 2.22, 1.71], [4.05, 9.54, 1.22], [3.91, 0.87, 3.42], [9.9, 7.61, 11.99], [5.64, 1.33, 10.03], [0.29, 3.66, 3.29], [11.52, 12.33, 2.43], [6.52, 9.53, 11.97], [3.89, 7.7, 6.91], [11.3, 9.82, 2.27], [5.12, 1.63, 12.46], [7.61, 10.19, 0.72], [5.67, 11.21, 10.43], [1.36, 7.89, 6.86], [1.22, 12.66, 13.24], [1.54, 0.06, 4.01], [13.14, 8.24, 3.06], [8.46, 0.67, 12.74], [10.01, 9.58, 0.17], [10.07, 5.79, 4.46], [10.15, 10.9, 5.58], [1.5, 1.3, 9.57], [3.74, 0.69, 8.56], [1.4, 1.47, 12.06], [1.64, 8.67, 9.18], [11.17, 12.91, 4.77], [0.11, 9.2, 5.27], [4.65, 12.2, 4.81], [13.28, 5.75, 12.84], [0.25, 0.11, 1.96], [13.13, 3.2, 12.95], [2.15, 8.0, 2.08], [11.26, 3.08, 8.46], [5.56, 10.14, 8.21], [3.48, 11.73, 0.1], [4.97, 0.05, 1.03], [9.33, 1.18, 5.05], [11.55, 9.35, 6.77], [7.43, 3.0, 9.16], [8.12, 8.37, 10.48], [7.61, 6.57, 8.88], [13.18, 0.74, 5.69], [10.08, 7.41, 6.41], [12.75, 0.93, 8.16], [1.51, 11.17, 5.0], [12.33, 5.87, 3.34], [4.11, 11.93, 7.31]], "S": [[7.72, 7.1, 0.85], [1.93, 11.36, 7.23], [4.62, 8.37, 12.57], [11.32, 12.6, 8.75], [1.5, 3.58, 9.26], [0.01, 6.12, 7.03], [7.43, 3.8, 7.02], [7.19, 2.58, 12.93], [3.22, 2.89, 12.63], [11.22, 3.36, 11.68], [3.67, 11.88, 11.16], [0.72, 10.5, 10.16], [12.72, 2.97, 5.31], [9.4, 1.82, 9.17], [11.14, 11.17, 12.3], [7.49, 0.49, 6.18], [6.66, 4.41, 3.06], [11.81, 8.01, 10.83], [11.62, 6.04, 1.13], [6.64, 11.32, 4.15], [8.05, 8.44, 6.36], [3.76, 2.0, 6.75], [9.82, 6.17, 8.31], [3.92, 8.61, 9.11], [8.95, 10.21, 9.46], [3.25, 6.86, 3.72], [9.71, 9.46, 3.82], [7.19, 12.57, 0.76], [3.42, 10.39, 4.12], [7.44, 4.86, 10.44], [8.49, 1.34, 2.92], [1.94, 6.22, 0.62], [3.94, 5.44, 7.6], [1.52, 6.86, 10.5], [7.09, 12.98, 10.17]], "Sn": [[3.47, 5.15, 10.18], [11.51, 10.07, 9.38], [5.88, 2.42, 5.27], [6.39, 6.4, 6.42], [0.14, 10.14, 12.67], [10.1, 3.55, 6.04], [9.03, 3.89, 2.49], [3.93, 5.05, 2.02], [7.77, 11.12, 6.76], [10.83, 0.66, 11.17], [1.96, 4.08, 6.59], [9.59, 5.05, 13.04], [12.58, 5.53, 9.62], [5.69, 6.0, 13.12], [7.48, 6.85, 3.49]]}}, "density": {"method": "The volume that VASP's r²SCAN+rVV10 gave after the learned potential's quench.", "known_error": "It was about 4% under the measured density in 32 chalcogenide glasses and films.", "g_per_cm3": 4.56}, "thermal_conductivity": {"method": "Calculated by the harmonic theory of Allen and Feldman, in r²SCAN+rVV10 without spin, by our plane-wave PAW DFT code. That relaxed the cell's atoms again at its volume, to 0.003 eV/Å, and found its force constants by perturbation theory, at 300 eV and Γ. They were interpolated to 4×4×4 wavevectors, with the long-ranged forces of the Born charges. A mode's diffusivity sums its couplings to the others by the heat flux, and we gave that sum's delta function a Gaussian's standard deviation of 0.52 meV, which is four spacings of the lower half of the modes. The modes have Bose–Einstein statistics, and the structure is frozen at every temperature. Anharmonicity, the long free paths of sound waves, any electrons' heat and a film's interfaces are left out.", "known_error": "It usually reads low, and it failed its check on changes. For about 35 chalcogenide glasses and films at room temperature, it gave a median of about 0.75 of the measured value, and 0.6 to 1.15 for eight in ten. Most bulk selenides read about 0.7, as did Ge₂Sb₂Te₅, the best-measured film, while one laboratory's films and two Te-rich glasses mostly read high. It followed the changes among bulk Ge–Ga–Se glasses, but among like tellurides it did worse than assuming none. Other temperatures are unchecked, and many such glasses soften or crystallise below 600 K.", "at_300_k_w_per_m_k": 0.28, "along_x_y_and_z_at_300_k_w_per_m_k": [0.276, 0.289, 0.276], "by_temperature_w_per_m_k": {"100 K": 0.233, "150 K": 0.259, "200 K": 0.27, "250 K": 0.277, "300 K": 0.28, "400 K": 0.284, "500 K": 0.285, "600 K": 0.286}}, "dielectric_response": {"method": "Perturbation theory in r²SCAN+rVV10 by our DFT code, on one shifted k-point, with the ions' part from the harmonic modes at Γ. One soft mode can dominate that part in a cell.", "known_error": "These weren't checked against measurements, and defect levels in a quenched cell's gap can inflate them. In 99 chalcogenide cells the electronic constant was a median 6% above that of a method in VASP, and the static one 9%. In this cell, the program warned that the k-points may be too few for this response.", "electronic_dielectric_constant": 20.6, "static_dielectric_constant": 42.4, "mean_born_charges_e": {"Ge": 1.04, "S": -2.87, "Sn": 3.21}}, "run_times": ["r²SCAN+rVV10 relaxation, perturbation theory with a field and Allen–Feldman sums in our DFT code (100 atoms): 669 s on 16 vCPUs (AMD EPYC)."]}